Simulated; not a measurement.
{"formula": "Hf3CoBi", "space_group": "P2_1/m", "property": "optical response and colour of a metal", "method": {"name": "r²SCAN", "program": "dft", "known_error": "In our tests on 21 metals, its reflectance near 633 nm missed the measured one by 4 percentage points in the median, but by 19 to 28 in copper, TiN and AuAl₂, and in an earlier test by 38 in VN."}, "notes": ["The spectrum is that of independent particles, without local fields or spin–orbit coupling. The free electrons' damping isn't calculated, but taken as 0.1 eV. The transitions between bands are smeared by 0.1 eV, and their lifetimes, which would smooth peaks and dips, are left out.", "A reflectance is a flat surface's at normal incidence, and the colour is that of its mirror reflection in daylight. They and ε are means over polarisations. The film is free-standing and has that mean ε, and the sunlight is AM1.5G. The sphere is far smaller than the wavelength, and a value for a range is a mean over photon energy. The dip is the lowest clear local minimum from 390 to 750 nm, and its place is only rough.", "The lowest plasmon is taken as the first energy at which ε₁ rises through zero with an ε₂ under 2, or under 5 if that zero is sharp. The strongest peak of energy loss can lie far higher. Over 8 eV ε₁ often grazes zero, so the plasmon can be many eV wide, and another zero could have counted. Its energy hasn't been tested against measurement.", "The remaining notes are on the crystal's structure and ground state.", "r²SCAN puts the magnetic metals Cr, Fe and Co too low in energy beside many of their compounds, so one that has been made can seem unstable, most of all where that element is among its competing phases."], "structure": {"cell": {"a": 7.636, "b": 3.925, "c": 7.652, "beta": 115.15}, "sites": [["Hf", "2e", 0.023, 0.25, 0.2131], ["Hf", "2e", 0.3261, 0.25, 0.9163], ["Hf", "2e", 0.6978, 0.25, 0.4084], ["Co", "2e", 0.0745, 0.25, 0.5872], ["Bi", "2e", 0.6669, 0.25, 0.7885]], "relaxed_in": "r²SCAN", "starting_structure": "a calculated one from the Alexandria database"}, "values": {"unscreened_plasma_energy_of_free_electrons_eV": 2.56, "least_unscreened_plasma_energy_over_polarisations_eV": 1.87, "polarisation_of_plasmon_and_onset": "in the direction in which the crystal conducts best", "lowest_plasmon_eV": 17.37, "interband_onset_eV": null, "reflectance_percent": {"450 nm": 47, "550 nm": 48, "633 nm": 50, "650 nm": 49}, "permittivity_at_633_nm": {"ε1": 4.9, "ε2": 20}, "dip_in_reflectance": {"wavelength_nm": 390, "reflectance_percent": 44}, "interband_ε2": {"0.5 eV": 53, "0.75 eV": 39, "1 eV": 36, "1.25 eV": 30, "1.5 eV": 23, "2 eV": 19, "3 eV": 15, "5 eV": 11}, "colour_CIELAB": {"L*": 75, "a*": 0, "b*": 2, "C*": 2}, "sunlight_absorbed_by_an_opaque_piece_percent": 47, "daylight_through_a_10_nm_film_percent": 25, "width_of_hyperbolic_range_eV": 0.0, "absorption_of_a_small_sphere_in_water_um2_per_um3": {"400 to 700 nm": 13, "700 to 1350 nm": 5.3}, "mean_interband_ε2_from_800_to_2500_nm": 35}, "ground_state": {"method": "r²SCAN", "program": "dft", "energy_above_hull_meV_per_atom": 86, "magnetic_order": "none"}, "notes_on_the_results": {"notes": ["The free electrons' plasma energy is 2.56 eV (3.2 along b, 2.5 at 35° from c and 1.9 at 10° from a). The plasmon is given for light polarised in the direction in which the crystal conducts best. That polarisation's ε₁ first rises through zero at 0.79 eV, but with an ε₂ of 32 that is too damped to count as a plasmon. The lowest zero that is sharp, or has little loss, is the plasmon at 17.37 eV.", "For light polarised in the direction in which the crystal conducts best, the ε₂ of the transitions between bands is already over 1 at 0.3 eV, the lowest energy that is looked at, so no onset is given. A clear window, in which it stays under 1 just above the plasmon, is looked for only where the plasmon lies under 5 eV.", "At 633 nm, depending on the polarisation, the reflectance runs from 44 to 53%, a contrast of 8 points by the unrounded values.", "The absorption of a small sphere of it in water has no strong, clear peak between 0.5 and 5 eV, but rises to 46 μm² per μm³ by 5 eV. The sphere's plasmon needs ε₁ near −3.5 and a small ε₂.", "From 3.93 eV to 4.86 eV, ε₁ is negative for one polarisation and positive for another, and that is the widest of several such stretches. But to count as hyperbolic it has to be larger in size than ε₂ in both, and no such range is 0.05 eV wide. Within that stretch it comes nearest at 4.33 eV, where ε is −1.7 + 14i nearly perpendicular to the bc plane and 1.6 + 13i at 6° from c."]}, "run_times": {"this_property": ["r²SCAN single point with independent-particle optics (10 atoms, 288 k-points, 72-point k-mesh for the optics, 211 bands, k·p interpolation between the k-points): 78 s on 16 vCPUs (Intel Xeon)."]}}